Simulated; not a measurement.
{"series": "Core levels after adsorption of water and the alcohols, ROH, on bare NiSi(010), in the setting Pnma, whose b is the shortest axis", "what_changes": "the group R", "about": "These values are gathered from the members' own records, and the series may have further members that aren't given here. A pair of members is compared in the methods that have both. The methods disagree on it if two put it in opposite orders, each by more than any stated margin, and it's otherwise too close to tell if one is within that margin. Signs are counted likewise. A percentage is null where the mean size is within the margin. Agreement between methods doesn't show that they're right.", "quantities": [{"quantity": "O 1s binding energy from the Fermi level, in eV", "methods_and_checks": ["Plane-wave PAW DFT in VASP 6.6.1, as the difference of total energies with and without a core hole, corrected on a surface for the hole's periodic images. Each functional takes the same structure, which r²SCAN+rVV10 in our DFT code relaxed, mostly from a learned potential's proposal. Each element's binding energies are tied to one measured line, so the functionals' agreement on their size shows little, and it's their changes between members that test them. The runs have a frozen core, and on our test molecules r²SCAN's 2p shifts of Al, Si, P and S were on average 6 to 7% larger than all-electron PySCF's, by up to 0.6 eV, and some metals' were off by as large a share or more. A small shift whose initial- and final-state parts nearly cancel can be off by a larger one. A member with unlike atoms of an element gives the sort that its note names. Unless the quantity names an element, that atom can be of another element from one member to the next, as the one that binds comes first. Outside metals each face has its own zero, its vacuum level, so a change of binding energy between faces includes that of their potentials, and spectra wouldn't show it as it stands. Members can differ in their site and coverage, and their own records have the known errors."], "members": [{"member": "H2O", "note": "1s of O in H2O, bonded to 2 H, and to Si of the surface; its sort is unchecked against measurements", "r²SCAN": 534.27, "RPBE": 534.16, "PBEsol": 534.18}, {"member": "MeOH", "note": "1s of O in MeOH, bonded to H and C, and to Si of the surface; its sort is unchecked against measurements", "r²SCAN": 534.08, "RPBE": 534.02, "PBEsol": 534.08}, {"member": "EtOH", "note": "1s of O in EtOH, bonded to H and C, and to Si of the surface; its sort is unchecked against measurements", "r²SCAN": 533.88, "RPBE": 533.83, "PBEsol": 533.89}, {"member": "iPrOH", "note": "1s of O in iPrOH, bonded to H and C, and to Si of the surface; its sort is unchecked against measurements", "r²SCAN": 533.83, "RPBE": 533.77, "PBEsol": 533.83}, {"member": "tBuOH", "note": "1s of O in tBuOH, bonded to H and C, and to Si of the surface; its sort is unchecked against measurements", "r²SCAN": 533.67, "RPBE": 533.62, "PBEsol": 533.68}], "agreement": {"margin": 0.1, "all methods": {"on_each_member's_sign": {"agree": 5, "disagree": 0}, "on_each_pair's_order": {"agree": 8, "disagree": 0, "too_close_to_tell": 2}}, "RPBE against r²SCAN": {"on_each_member's_sign": {"agree": 5, "disagree": 0}, "on_each_pair's_order": {"agree": 9, "disagree": 0, "too_close_to_tell": 1}, "mean_difference": -0.066, "mean_absolute_difference_as_percent_of_the_mean_size": 0.0, "mean_absolute_difference_in_changes_between_members_as_percent_of_their_mean_size": 9.0}, "PBEsol against r²SCAN": {"on_each_member's_sign": {"agree": 5, "disagree": 0}, "on_each_pair's_order": {"agree": 8, "disagree": 0, "too_close_to_tell": 2}, "mean_difference": -0.014, "mean_absolute_difference_as_percent_of_the_mean_size": 0.0, "mean_absolute_difference_in_changes_between_members_as_percent_of_their_mean_size": 14.5}}}, {"quantity": "shift of the named atom's line from the free molecule's, in eV", "methods_and_checks": ["Plane-wave PAW DFT in VASP 6.6.1, as the difference of total energies with and without a core hole, corrected on a surface for the hole's periodic images. Each functional takes the same structure, which r²SCAN+rVV10 in our DFT code relaxed, mostly from a learned potential's proposal. Each element's binding energies are tied to one measured line, so the functionals' agreement on their size shows little, and it's their changes between members that test them. The runs have a frozen core, and on our test molecules r²SCAN's 2p shifts of Al, Si, P and S were on average 6 to 7% larger than all-electron PySCF's, by up to 0.6 eV, and some metals' were off by as large a share or more. A small shift whose initial- and final-state parts nearly cancel can be off by a larger one. A member with unlike atoms of an element gives the sort that its note names. Unless the quantity names an element, that atom can be of another element from one member to the next, as the one that binds comes first. Outside metals each face has its own zero, its vacuum level, so a change of binding energy between faces includes that of their potentials, and spectra wouldn't show it as it stands. Members can differ in their site and coverage, and their own records have the known errors."], "members": [{"member": "H2O", "note": "1s of O in H2O, bonded to 2 H, and to Si of the surface; counted from free H2O's O bonded to 2 H; its sort is unchecked against measurements", "r²SCAN": -0.91, "RPBE": -1.21, "PBEsol": -0.99}, {"member": "MeOH", "note": "1s of O in MeOH, bonded to H and C, and to Si of the surface; counted from free MeOH's O bonded to H and C; its sort is unchecked against measurements", "r²SCAN": -0.3, "RPBE": -0.53, "PBEsol": -0.37}, {"member": "EtOH", "note": "1s of O in EtOH, bonded to H and C, and to Si of the surface; counted from free EtOH's O bonded to H and C; its sort is unchecked against measurements", "r²SCAN": -0.16, "RPBE": -0.37, "PBEsol": -0.21}, {"member": "iPrOH", "note": "1s of O in iPrOH, bonded to H and C, and to Si of the surface; counted from free iPrOH's O bonded to H and C; its sort is unchecked against measurements", "r²SCAN": 0.05, "RPBE": -0.14, "PBEsol": 0.0}, {"member": "tBuOH", "note": "1s of O in tBuOH, bonded to H and C, and to Si of the surface; counted from free tBuOH's O bonded to H and C; its sort is unchecked against measurements", "r²SCAN": 0.12, "RPBE": -0.07, "PBEsol": 0.07}], "agreement": {"margin": 0.1, "all methods": {"on_each_member's_sign": {"agree": 3, "disagree": 0, "too_close_to_tell": 2}, "on_each_pair's_order": {"agree": 9, "disagree": 0, "too_close_to_tell": 1}}, "RPBE against r²SCAN": {"on_each_member's_sign": {"agree": 3, "disagree": 0, "too_close_to_tell": 2}, "on_each_pair's_order": {"agree": 9, "disagree": 0, "too_close_to_tell": 1}, "mean_difference": -0.224, "mean_absolute_difference_as_percent_of_the_mean_size": 72.7, "mean_absolute_difference_in_changes_between_members_as_percent_of_their_mean_size": 10.8}, "PBEsol against r²SCAN": {"on_each_member's_sign": {"agree": 3, "disagree": 0, "too_close_to_tell": 2}, "on_each_pair's_order": {"agree": 9, "disagree": 0, "too_close_to_tell": 1}, "mean_difference": -0.06, "mean_absolute_difference_as_percent_of_the_mean_size": 19.5, "mean_absolute_difference_in_changes_between_members_as_percent_of_their_mean_size": 3.3}}}, {"quantity": "shift from the substrate's own line, of a surface atom that the species has changed, in eV", "methods_and_checks": ["Plane-wave PAW DFT in VASP 6.6.1, as the difference of total energies with and without a core hole, corrected on a surface for the hole's periodic images. Each functional takes the same structure, which r²SCAN+rVV10 in our DFT code relaxed, mostly from a learned potential's proposal. Each element's binding energies are tied to one measured line, so the functionals' agreement on their size shows little, and it's their changes between members that test them. The runs have a frozen core, and on our test molecules r²SCAN's 2p shifts of Al, Si, P and S were on average 6 to 7% larger than all-electron PySCF's, by up to 0.6 eV, and some metals' were off by as large a share or more. A small shift whose initial- and final-state parts nearly cancel can be off by a larger one. A member with unlike atoms of an element gives the sort that its note names. Unless the quantity names an element, that atom can be of another element from one member to the next, as the one that binds comes first. Outside metals each face has its own zero, its vacuum level, so a change of binding energy between faces includes that of their potentials, and spectra wouldn't show it as it stands. Members can differ in their site and coverage, and their own records have the known errors."], "members": [{"member": "H2O", "note": "2p3/2 of surface Si bonded to 4 Ni and Si, and to O of the species; its sort is unchecked against measurements", "r²SCAN": 0.5, "RPBE": 0.43, "PBEsol": 0.44}, {"member": "MeOH", "note": "2p3/2 of surface Si bonded to 4 Ni and Si, and to O of the species; its sort is unchecked against measurements", "r²SCAN": 0.46, "RPBE": 0.41, "PBEsol": 0.41}, {"member": "EtOH", "note": "2p3/2 of surface Si bonded to 4 Ni and Si, and to O of the species; its sort is unchecked against measurements", "r²SCAN": 0.46, "RPBE": 0.41, "PBEsol": 0.41}, {"member": "iPrOH", "note": "2p3/2 of surface Si bonded to 4 Ni and Si, and to O of the species; its sort is unchecked against measurements", "r²SCAN": 0.46, "RPBE": 0.41, "PBEsol": 0.41}, {"member": "tBuOH", "note": "2p3/2 of surface Si bonded to 4 Ni and Si, and to O of the species; its sort is unchecked against measurements", "r²SCAN": 0.49, "RPBE": 0.43, "PBEsol": 0.44}], "agreement": {"margin": 0.1, "all methods": {"on_each_member's_sign": {"agree": 5, "disagree": 0}, "on_each_pair's_order": {"agree": 0, "disagree": 0, "too_close_to_tell": 10}}, "RPBE against r²SCAN": {"on_each_member's_sign": {"agree": 5, "disagree": 0}, "on_each_pair's_order": {"agree": 0, "disagree": 0, "too_close_to_tell": 10}, "mean_difference": -0.056, "mean_absolute_difference_as_percent_of_the_mean_size": 11.8, "mean_absolute_difference_in_changes_between_members_as_percent_of_their_mean_size": null}, "PBEsol against r²SCAN": {"on_each_member's_sign": {"agree": 5, "disagree": 0}, "on_each_pair's_order": {"agree": 0, "disagree": 0, "too_close_to_tell": 10}, "mean_difference": -0.052, "mean_absolute_difference_as_percent_of_the_mean_size": 11.0, "mean_absolute_difference_in_changes_between_members_as_percent_of_their_mean_size": null}}}, {"quantity": "C 1s binding energy from the Fermi level, in eV", "methods_and_checks": ["Plane-wave PAW DFT in VASP 6.6.1, as the difference of total energies with and without a core hole, corrected on a surface for the hole's periodic images. Each functional takes the same structure, which r²SCAN+rVV10 in our DFT code relaxed, mostly from a learned potential's proposal. Each element's binding energies are tied to one measured line, so the functionals' agreement on their size shows little, and it's their changes between members that test them. The runs have a frozen core, and on our test molecules r²SCAN's 2p shifts of Al, Si, P and S were on average 6 to 7% larger than all-electron PySCF's, by up to 0.6 eV, and some metals' were off by as large a share or more. A small shift whose initial- and final-state parts nearly cancel can be off by a larger one. A member with unlike atoms of an element gives the sort that its note names. Unless the quantity names an element, that atom can be of another element from one member to the next, as the one that binds comes first. Outside metals each face has its own zero, its vacuum level, so a change of binding energy between faces includes that of their potentials, and spectra wouldn't show it as it stands. Members can differ in their site and coverage, and their own records have the known errors."], "members": [{"member": "MeOH", "note": "1s of C in MeOH, bonded to 3 H and O; its sort is unchecked against measurements", "r²SCAN": 287.05, "RPBE": 286.94, "PBEsol": 286.87}, {"member": "EtOH", "note": "1s of C in EtOH, bonded to 2 H, O and C; its sort is unchecked against measurements", "r²SCAN": 287.08, "RPBE": 286.98, "PBEsol": 286.95}, {"member": "iPrOH", "note": "1s of C in iPrOH, bonded to H, O and 2 C; its sort is unchecked against measurements", "r²SCAN": 287.16, "RPBE": 287.07, "PBEsol": 287.07}, {"member": "tBuOH", "note": "1s of C in tBuOH, bonded to 3 C and O; its sort is unchecked against measurements", "r²SCAN": 287.41, "RPBE": 287.3, "PBEsol": 287.35}], "agreement": {"margin": 0.1, "all methods": {"on_each_member's_sign": {"agree": 4, "disagree": 0}, "on_each_pair's_order": {"agree": 4, "disagree": 0, "too_close_to_tell": 2}}, "RPBE against r²SCAN": {"on_each_member's_sign": {"agree": 4, "disagree": 0}, "on_each_pair's_order": {"agree": 4, "disagree": 0, "too_close_to_tell": 2}, "mean_difference": -0.103, "mean_absolute_difference_as_percent_of_the_mean_size": 0.0, "mean_absolute_difference_in_changes_between_members_as_percent_of_their_mean_size": 6.0}, "PBEsol against r²SCAN": {"on_each_member's_sign": {"agree": 4, "disagree": 0}, "on_each_pair's_order": {"agree": 4, "disagree": 0, "too_close_to_tell": 2}, "mean_difference": -0.115, "mean_absolute_difference_as_percent_of_the_mean_size": 0.0, "mean_absolute_difference_in_changes_between_members_as_percent_of_their_mean_size": 34.5}}}]}